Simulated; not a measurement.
{"material": "amorphous SiO₂/largely crystalline HfO₂ with an oxide layer of 75% Mo and 25% Dy", "family": "dipole layers between amorphous silica and largely crystalline hafnia", "design": {"dopant": "Mo", "codopant": "Dy", "share": 25}, "added_cations_1e14_per_cm2": {"Dy": 1.81, "Mo": 5.44}, "method": "Learned potentials made this structure. NEP89 quenched the two films, and PET-MAD relaxed them, and then, with every mass set to 25 u, melted the middle of the stack at 5000 K, held it at 3200 K for 4.5 ps, cooled it to 1400 K in 9 ps and then to 100 K, and relaxed it. r²SCAN in our DFT code at 500 eV (PAW, Γ point, dipole correction) then relaxed it for up to 12 steps, towards 0.12 eV/Å. Atoms tagged 0 stayed where the potentials put them, and those tagged 2 moved as one body. The undoped stacks' and crystalline oxides' values were calculated beforehand in our DFT code, with the same PAW files. A threshold shift is the vacuum step of a blank, which is the same stack with a layer of HfO₂, less this stack's. The learned potential is poor for open 4f shells, so it melted Y in place of Dy, and only the DFT relaxation tells the two apart. There Dy is trivalent, with its 4f electrons held in the core, so their levels are left out of the gap.", "check_against_measurements": "This method missed its check: for six elements, differences between mean shifts were 0.32 V off, where 0.25 was allowed and predicting no change gives 0.44. That supports a large change's direction, and not its size. The other quantities are unchecked. Measured with Dy alone, in other stacks: about −0.25 V from a 1 nm cap, of which an unknown share reached the interface (Van Elshocht et al., Journal of Vacuum Science and Technology B 27, 209, 2009). No measured shift was compared for Mo.", "limits": "There is no silicon channel, gate metal or fixed charge, and the layer was put at the interface by hand. The potentials have no explicit long-range electrostatics. PET-MAD's energies favour large dipoles more than r²SCAN's do, so it probably exaggerates differences between layers. The slab's free faces can set its gap. The melt's height is fixed by an assumed volume for each oxide, which the added thickness mostly repeats.", "note": "This is one small glass. Its step scatters from glass to glass by 0.6 to 1.2 V, depending on the layer, so only the mean of many is a prediction. A state's shares are as our DFT code divides it among the atoms, and another division would give other shares.", "caution": "Some of these results are doubtful; see the notes after them.", "zero_of_the_shifts": "The blank only adds HfO₂ to HfO₂, which should shift nothing, yet its vacuum step lies 0.26 ± 0.05 V from that of the stack with no layer, for an unknown cause. So the zero of these shifts is unsure by about that much, and those from the blank were mostly more negative than the measured ones. This layer's mean shift is negative from the blank and positive from the stack with no layer, so the calculation doesn't show which way it moves a threshold.", "threshold_shift_of_all_cells_V": {"mean": -0.153, "standard_error": 0.077, "cells": 123, "mean_from_the_stack_with_no_layer": 0.105}, "r2SCAN": {"vacuum_step_hafnia_less_silica_eV": -2.131, "slab_gap_eV": 1.588, "highest_filled_state_shares": {"Si": 0.03, "O": 0.95, "Hf": 0.0, "Mo": 0.0, "Dy": 0.01}, "lowest_empty_state_shares": {"Si": 0.01, "O": 0.38, "Hf": 0.0, "Mo": 0.61, "Dy": 0.0}, "threshold_shift_V": 0.265, "largest_force_left_eV_per_angstrom": 0.13, "dopants": {"Dy": {"effective_coordination_number": 5.42, "oxygen_bond_angstrom": 2.281, "share_of_its_oxygens_on_Si": 0.46, "share_of_its_oxygens_on_Hf": 0.31}, "Mo": {"effective_coordination_number": 3.91, "oxygen_bond_angstrom": 1.787, "share_of_its_oxygens_on_Si": 0.29, "share_of_its_oxygens_on_Hf": 0.25}}, "Si_O_Si_bridges": 42, "oxygens_on_one_Si": 12, "O_O_bonds": 0}, "structure_from_the_learned_potentials": {"cell_angstrom": [10.5, 10.5, 30.0], "elements": "Si O O O O Si O Si O O O O O O O O Si O O O O Si Si O Si Si Si Si O O O O O O O O O Si O O O Si Si O O O Si O Si Si Si Si O O Si O O O O O O O Si Si O O Si Si O Si O O O O O O O Hf O O O O O O Hf Hf Hf Hf Hf Hf Hf O O Hf Hf Hf Hf Hf Hf Hf Hf Hf Hf O O O O O Hf O O O Hf O O Hf O O O O O O O O O O O O O Hf O O Hf O O O O O Hf O O O O O Mo O O O Dy O O O O Mo O Mo Dy O O O O O O O O Mo O O Mo Mo O O O", "tags": "00000110011001011111111110001000100000011011111001110100100101001111111022111212111212111222212111111221221221112122111222122212221122221112211211111111111111111111111111111", "positions_angstrom": [[9.438, 1.567, 7.138], [3.667, 6.087, 7.297], [10.252, 8.343, 5.517], [7.912, 2.169, 7.29], [0.241, 3.894, 8.419], [10.046, 9.246, 11.614], [5.29, 6.609, 14.624], [0.986, 3.529, 7.045], [6.335, 0.138, 7.052], [7.702, 5.377, 10.64], [5.972, 1.84, 8.987], [3.45, 8.221, 8.82], [4.907, 9.695, 5.16], [0.1, 3.116, 13.048], [9.073, 8.654, 8.016], [1.994, 4.447, 11.801], [1.496, 6.035, 11.62], [4.374, 4.249, 13.189], [1.206, 6.012, 9.981], [3.538, 9.677, 12.141], [0.956, 9.202, 12.391], [6.525, 6.395, 10.294], [0.79, 3.38, 11.592], [2.619, 7.168, 11.999], [10.445, 5.139, 9.424], [6.342, 1.71, 7.407], [2.511, 9.424, 8.23], [1.383, 8.343, 5.72], [8.825, 9.11, 12.672], [2.467, 2.821, 7.168], [5.47, 8.047, 7.1], [5.261, 2.635, 6.591], [9.982, 0.154, 10.83], [9.355, 0.16, 6.357], [1.267, 4.969, 6.371], [10.402, 2.577, 6.282], [9.43, 6.233, 8.757], [3.481, 10.419, 5.572], [10.253, 1.352, 8.531], [1.715, 10.295, 9.351], [5.436, 6.33, 9.083], [2.72, 5.62, 6.05], [4.09, 0.674, 11.924], [10.065, 4.193, 10.78], [5.439, 3.553, 10.913], [5.531, 6.154, 11.607], [0.109, 3.42, 14.688], [7.583, 8.795, 5.772], [6.082, 9.27, 6.237], [5.307, 2.021, 10.427], [2.431, 8.618, 12.696], [8.899, 7.68, 9.287], [2.229, 6.995, 5.287], [1.146, 2.079, 10.719], [9.071, 9.065, 6.428], [2.196, 9.582, 5.002], [0.018, 1.944, 15.388], [1.453, 8.596, 7.326], [3.56, 4.339, 5.384], [7.373, 7.762, 9.862], [3.37, 10.364, 7.212], [9.896, 8.121, 10.478], [4.518, 7.212, 8.109], [3.714, 2.834, 6.071], [9.484, 1.213, 17.647], [0.19, 6.28, 12.502], [0.273, 1.059, 16.713], [5.674, 4.61, 12.149], [3.58, 1.621, 13.162], [0.551, 0.847, 9.832], [3.747, 1.445, 10.498], [3.457, 1.497, 5.141], [0.231, 9.778, 22.972], [3.736, 2.004, 23.18], [1.98, 8.044, 17.653], [9.291, 4.418, 14.738], [3.196, 1.905, 15.648], [7.234, 0.532, 24.561], [3.627, 0.868, 19.148], [7.23, 9.778, 22.973], [1.674, 1.441, 17.608], [5.493, 3.371, 21.319], [1.998, 3.428, 21.349], [5.482, 6.939, 24.991], [7.284, 4.559, 20.89], [3.734, 0.53, 24.559], [8.752, 1.862, 19.418], [7.152, 9.854, 20.829], [1.977, 7.51, 19.723], [1.982, 8.369, 23.456], [8.983, 3.122, 23.476], [8.981, 4.496, 24.945], [1.984, 1.682, 24.996], [9.119, 7.562, 19.386], [5.483, 8.369, 23.456], [0.178, 10.186, 20.951], [2.009, 2.165, 19.71], [5.486, 2.073, 19.581], [5.293, 7.417, 19.409], [3.712, 4.786, 20.81], [3.731, 10.03, 20.921], [7.232, 5.789, 24.57], [3.732, 5.789, 24.57], [5.416, 0.665, 21.054], [8.982, 6.938, 24.991], [5.481, 9.743, 24.923], [5.444, 8.592, 21.315], [1.98, 4.496, 24.945], [5.484, 3.121, 23.477], [4.429, 4.154, 15.906], [7.181, 3.306, 19.306], [2.076, 0.674, 21.157], [0.232, 5.788, 24.569], [0.928, 3.84, 19.076], [3.731, 4.529, 22.991], [0.233, 0.532, 24.559], [8.788, 0.586, 21.047], [8.257, 6.812, 14.589], [3.733, 8.703, 19.415], [0.232, 4.53, 22.99], [5.482, 4.497, 24.945], [7.233, 4.531, 22.99], [1.971, 8.68, 21.358], [0.233, 2.007, 23.18], [8.985, 9.741, 24.924], [1.981, 6.938, 24.989], [8.959, 8.594, 21.282], [3.733, 7.252, 23.174], [0.232, 7.252, 23.173], [8.983, 8.368, 23.456], [5.67, 5.823, 20.591], [9.071, 3.401, 21.179], [1.984, 3.121, 23.476], [8.984, 1.681, 24.998], [7.232, 7.252, 23.173], [7.235, 2.007, 23.182], [0.368, 6.339, 19.134], [7.088, 0.721, 19.239], [0.278, 4.813, 20.718], [5.486, 1.681, 24.998], [1.984, 9.744, 24.924], [1.923, 5.951, 21.148], [0.399, 7.213, 15.725], [3.728, 9.777, 22.971], [7.992, 8.66, 14.285], [5.46, 6.9, 17.467], [9.636, 4.655, 17.191], [3.504, 6.165, 19.263], [1.312, 5.145, 17.251], [8.641, 9.551, 15.563], [6.362, 9.081, 14.192], [7.174, 8.339, 19.377], [2.524, 8.56, 14.346], [3.627, 0.96, 17.124], [0.751, 10.025, 16.168], [4.723, 5.975, 16.06], [8.803, 5.15, 12.552], [8.598, 7.017, 17.41], [5.714, 0.944, 11.657], [0.18, 1.408, 19.866], [6.942, 4.992, 16.417], [3.789, 3.377, 19.369], [5.227, 1.641, 17.43], [6.921, 4.316, 13.069], [1.352, 4.158, 15.369], [4.339, 2.871, 14.377], [5.848, 2.219, 14.52], [0.197, 8.896, 19.399], [1.607, 8.398, 15.978], [8.512, 5.63, 16.214], [2.996, 6.461, 16.116], [3.692, 9.841, 16.602], [8.8, 5.878, 20.495]]}, "structure_after_r2SCAN": {"cell_angstrom": [10.5, 10.5, 30.0], "elements": "Si O O O O Si O Si O O O O O O O O Si O O O O Si Si O Si Si Si Si O O O O O O O O O Si O O O Si Si O O O Si O Si Si Si Si O O Si O O O O O O O Si Si O O Si Si O Si O O O O O O O Hf O O O O O O Hf Hf Hf Hf Hf Hf Hf O O Hf Hf Hf Hf Hf Hf Hf Hf Hf Hf O O O O O Hf O O O Hf O O Hf O O O O O O O O O O O O O Hf O O Hf O O O O O Hf O O O O O Mo O O O Dy O O O O Mo O Mo Dy O O O O O O O O Mo O O Mo Mo O O O", "tags": "00000110011001011111111110001000100000011011111001110100100101001111111022111212111212111222212111111221221221112122111222122212221122221112211211111111111111111111111111111", "positions_angstrom": [[9.438, 1.567, 7.138], [3.667, 6.087, 7.297], [10.252, 8.343, 5.517], [7.912, 2.169, 7.29], [0.241, 3.894, 8.419], [10.136, 9.249, 11.593], [5.293, 6.392, 14.539], [0.986, 3.529, 7.045], [6.335, 0.138, 7.052], [7.693, 5.291, 10.571], [6.017, 1.839, 8.986], [3.45, 8.221, 8.82], [4.907, 9.695, 5.16], [0.203, 2.954, 12.975], [9.073, 8.654, 8.016], [2.026, 4.403, 11.764], [1.514, 5.98, 11.588], [4.366, 4.128, 13.182], [1.219, 5.987, 9.956], [3.706, 9.531, 12.106], [1.118, 9.196, 12.209], [6.529, 6.343, 10.288], [0.841, 3.329, 11.532], [2.678, 7.062, 11.969], [10.445, 5.134, 9.409], [6.342, 1.71, 7.407], [2.511, 9.424, 8.23], [1.383, 8.343, 5.72], [9.058, 9.102, 12.791], [2.467, 2.821, 7.168], [5.47, 8.047, 7.1], [5.261, 2.635, 6.591], [10.006, 0.172, 10.845], [9.355, 0.16, 6.357], [1.267, 4.969, 6.371], [10.402, 2.577, 6.282], [9.43, 6.233, 8.757], [3.481, 10.419, 5.572], [10.253, 1.352, 8.531], [1.707, 10.264, 9.354], [5.424, 6.334, 9.099], [2.72, 5.62, 6.05], [4.152, 0.548, 11.835], [10.094, 4.152, 10.761], [5.342, 3.51, 10.884], [5.565, 6.079, 11.622], [0.094, 3.218, 14.601], [7.583, 8.795, 5.772], [6.082, 9.27, 6.237], [5.311, 1.978, 10.398], [2.524, 8.532, 12.615], [8.901, 7.68, 9.285], [2.229, 6.995, 5.287], [1.223, 2.065, 10.635], [9.071, 9.065, 6.428], [2.196, 9.582, 5.002], [-0.083, 1.727, 15.256], [1.453, 8.596, 7.326], [3.56, 4.339, 5.384], [7.39, 7.716, 9.906], [3.37, 10.364, 7.212], [9.896, 8.129, 10.472], [4.518, 7.212, 8.109], [3.714, 2.834, 6.071], [9.292, 0.964, 17.475], [0.2, 6.218, 12.457], [0.098, 0.803, 16.565], [5.659, 4.52, 12.137], [3.512, 1.518, 13.008], [0.564, 0.833, 9.808], [3.797, 1.283, 10.402], [3.457, 1.497, 5.141], [-0.028, 9.413, 22.828], [3.476, 1.639, 23.036], [1.51, 7.459, 17.465], [9.284, 4.222, 14.589], [3.1, 1.554, 15.487], [6.975, 0.167, 24.417], [3.377, 0.501, 19.05], [6.971, 9.412, 22.83], [1.489, 1.2, 17.472], [5.233, 2.996, 21.179], [1.744, 3.072, 21.22], [5.223, 6.574, 24.848], [7.018, 4.194, 20.746], [3.474, 0.165, 24.415], [8.507, 1.504, 19.262], [6.905, 9.49, 20.683], [1.697, 7.159, 19.584], [1.723, 8.004, 23.312], [8.724, 2.757, 23.332], [8.722, 4.131, 24.801], [1.725, 1.317, 24.852], [8.865, 7.214, 19.235], [5.224, 8.004, 23.312], [-0.073, 9.83, 20.818], [1.759, 1.802, 19.596], [5.241, 1.693, 19.459], [5.027, 7.058, 19.293], [3.442, 4.419, 20.653], [3.465, 9.663, 20.772], [6.973, 5.423, 24.427], [3.473, 5.424, 24.426], [5.172, 0.281, 20.925], [8.723, 6.572, 24.847], [5.222, 9.378, 24.779], [5.163, 8.218, 21.165], [1.721, 4.131, 24.801], [5.225, 2.755, 23.333], [4.228, 3.952, 15.863], [6.93, 2.936, 19.171], [1.822, 0.322, 21.051], [-0.027, 5.423, 24.425], [0.713, 3.511, 18.969], [3.472, 4.163, 22.847], [-0.026, 0.167, 24.415], [8.539, 0.227, 20.898], [8.191, 6.603, 14.417], [3.447, 8.318, 19.255], [-0.028, 4.165, 22.846], [5.223, 4.132, 24.801], [6.974, 4.165, 22.846], [1.714, 8.33, 21.22], [-0.026, 1.642, 23.037], [8.726, 9.376, 24.78], [1.722, 6.573, 24.846], [8.707, 8.236, 21.143], [3.474, 6.887, 23.03], [-0.028, 6.886, 23.029], [8.724, 8.002, 23.312], [5.369, 5.445, 20.442], [8.815, 3.045, 21.035], [1.725, 2.756, 23.332], [8.724, 1.316, 24.854], [6.973, 6.886, 23.029], [6.976, 1.641, 23.038], [0.076, 5.969, 19.105], [6.853, 0.346, 19.096], [0.014, 4.463, 20.599], [5.226, 1.316, 24.854], [1.725, 9.378, 24.78], [1.694, 5.602, 21.019], [0.248, 7.167, 15.183], [3.469, 9.412, 22.827], [7.954, 8.472, 14.154], [5.307, 6.554, 17.366], [9.642, 4.525, 17.013], [3.19, 5.758, 19.04], [1.307, 4.892, 17.253], [8.274, 9.292, 15.591], [6.362, 8.831, 13.746], [6.899, 7.965, 19.256], [2.515, 8.485, 14.264], [3.387, 0.64, 17.001], [0.586, 9.773, 16.068], [4.564, 5.765, 15.906], [8.798, 5.053, 12.474], [8.489, 6.816, 17.231], [5.753, 0.934, 11.642], [-0.064, 1.037, 19.718], [6.932, 4.705, 16.27], [3.538, 3.008, 19.225], [4.999, 1.267, 17.343], [6.924, 4.174, 13.005], [1.326, 3.913, 15.351], [4.216, 2.692, 14.289], [5.743, 2.094, 14.451], [-0.05, 8.546, 19.271], [1.472, 8.148, 15.794], [8.456, 5.418, 16.033], [2.87, 6.337, 15.862], [3.406, 9.475, 16.595], [8.473, 5.526, 20.33]]}, "notes_on_the_results": {"known_limit": "Where our DFT code holds a lanthanide's 4f shell in the core, it uses pslibrary's PAW files with an added f projector. That projector was set by agreement with VASP, so a repeat in VASP isn't wholly independent. "}, "run_times": ["melt and quench of 2 cells with the learned potential PET-MAD, 64 runs (173 atoms): 3,286 to 8,444 s each on 4 vCPUs (AMD EPYC, Intel Xeon).", "r²SCAN relaxation in our DFT code, 126 runs (173 atoms): 131 to 970 s each on 16 vCPUs (AMD EPYC, Intel Xeon).", "HSE06 single point in our DFT code, 4 runs (173 atoms): 811 to 1,374 s each on 16 vCPUs (AMD EPYC, Intel Xeon)."]}